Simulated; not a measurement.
{"step": "SiCl3N(CH3)2* → SiCl2N(CH3)2* + Cl*", "face": "tetragonal WSi₂(112)", "about": "Part of a network of reactions for the thermal atomic layer deposition of WSi2 on itself. The slab was cut from the crystal at rev-vdW-DF2's lattice (a = 3.226, c = 7.858 Å), and is 8.4 Å thick, with its lowest 57% of atoms held and Si outermost. In rev-vdW-DF2 it had the lowest surface energy of 19 endings of 9 low-index faces that aren't polar, each in its smallest cell, at chemical potentials midway between those of the film's equilibria with its two neighbouring solids. In rev-vdW-DF2's tests of this slab with Cl, CO and an adatom, a finer k-mesh than the energies' moved an energy of adsorption by up to 0.005 eV (0.3%), a wider cell (where the site was the same) by 0.04 eV (2.4%), and more held layers by 0.09 eV (5.5%), where the percentages are of those energies' mean size. Its outer atoms shift off their symmetric places, in patterns that lie within 0.02 eV a cell of one another. The film is taken to be this form of the crystal, though it may grow in another, or be amorphous.", "method": "Plane-wave PAW DFT in our DFT code. rev-vdW-DF2 made the structures and vibrations, from starts that learned potentials proposed, and r²SCAN+rVV10, optB88-vdW and RPBE are single points on those structures. optB88-vdW is close kin to rev-vdW-DF2, so their agreement shows little, and RPBE has no dispersion, so it binds large fragments too weakly. A star marks what is adsorbed. Each fragment is alone in its cell on a clean face, where a film that grows is crowded and rough. Energies are electronic, with no zero-point energy unless they say so. The slab is W24Si60, with its lowest 48 atoms held, in a cell of 1.24 nm² by 27.5 Å, with a dipole correction. Its k-mesh is 2×2 shifted for structures and 3×3 for energies, which are extrapolated from a Gaussian smearing of 0.2 eV. Each energy had a search for lower electronic states. rev-vdW-DF2's also tested for a magnet, and the other methods have spin only where it found one. Wavenumbers are with the slab held still, so by the reduced mass the stretch of a bond to one of its atoms is too low, by up to about half where that atom is much the lighter. Reactants and products are each at their lowest found, and apart, from runs that aren't among those timed here. For a metal complex that any cycle doses, a whole silane, H2, O2, O3 and N2O, that is only among the forms in which it lands from the gas. Free molecules and solids were relaxed in rev-vdW-DF2 too, in cells and meshes of their own, and each method has one cutoff for them and the slab. Atoms count as bonded within 1.22 times the sum of their covalent radii plus 0.1 Å, and hollows of different stacking aren't told apart.", "search": "The learned potential PET-MAD began 18 scans and 40 guesses with the bonds half made, and refined the lowest, which it also tried at 24 other places. Another learned potential climbed from 32 copies of the lowest tops. DFT tried 4 of the lowest paths, and a lower one may exist. Moves between sites and conformers are taken to be faster than the step. One calculator jumped between all these structures, which is the likely cause of any warning on its trajectory's energy.", "known_errors": ["Against 15 barriers of small molecules on Ru, Rh, Ir and NiAl, derived from measurements (three are those of functionals that match molecular beams, one of them RPBE), the mean absolute error was 0.41 eV (46% of the mean size) in rev-vdW-DF2, 0.50 (55%) in r²SCAN+rVV10, 0.35 (39%) in optB88-vdW and 0.16 (18%) in RPBE. On average rev-vdW-DF2 put the 7 from the gas 0.56 eV (77%) too low, the 5 splittings on the surface 0.29 eV (31%) too low and the 3 recombinations 0.28 eV (22%) too high. In rev-vdW-DF2, 29 differences between them of over 0.2 eV (0.87 on average) were 58% off, and 86% had the right sign. So rev-vdW-DF2 missed our pass mark (0.2 eV and 25%, with differences under 50% off and 85% right in sign). RPBE met it. Trends between faces are barely tested. No measured case had a halogen, a precursor or a large ligand, or was on Mo or a silicide.", "A random 162 steps were searched again on PET-MAD alone, about three times as hard and from another seed. In rev-vdW-DF2 its top was over 0.1 eV lower (about 14% of a typical barrier) in 24, and that much higher in 11. Only 10 of the lower ones were converged saddles that lead to the products, and those were at most 0.5 eV lower.", "As a test of the program alone, VASP made r²SCAN+rVV10 single points on the same structures for 1099 steps of smaller fragments without spin. Its barriers differed from our DFT code's by a mean 0.004 eV (0.6% of their mean size), and by at most 0.03."], "outcome": "The top is a saddle that was converged on DFT's forces, with a negative curvature along its mode. DFT relaxations from its two sides gave the structures before and after it. Those could stop at 0.05 eV/Å, so either may be a shelf and no true minimum.", "top_above_the_reactants_eV": {"rev-vdW-DF2": 0.65, "r²SCAN+rVV10": 0.7, "optB88-vdW": 0.7, "RPBE": 0.81, "range": "0.16 eV, 22% of their mean size (0.05 eV without RPBE)"}, "top_above_the_free_molecule_eV": {"rev-vdW-DF2": -0.33, "r²SCAN+rVV10": -0.37, "optB88-vdW": -0.35, "RPBE": 1.17, "range": "1.54 eV, 277% of their mean size (0.04 eV without RPBE)", "signs": "differ, but only by RPBE's"}, "reaction_energy_eV": {"rev-vdW-DF2": -1.5, "r²SCAN+rVV10": -1.61, "optB88-vdW": -1.42, "RPBE": -1.34, "range": "0.27 eV, 18% of their mean size (0.19 eV without RPBE)", "signs": "agree"}, "rates": {"about": "By transition-state theory, at kT/h over the highest in free energy of the top and the two sides, with no tunnelling, diffusion or count of equivalent paths. Where two fragments meet, a constant is per site, and is to be multiplied by both coverages. The adsorbate's atoms vibrate harmonically on a rigid slab, with imaginary modes and those under 50 cm⁻¹ raised to that, which understates the entropy of what is loosely bound.", "°C": [200, 300, 400], "forward": {"rev-vdW-DF2_zero_point_change_to_the_top_eV": -0.03, "rev-vdW-DF2_prefactor_over_the_top_at_300_°C_per_s": "2.3e+12", "log10_rate_constant_per_s": {"rev-vdW-DF2": [5.7, 6.9, 7.7], "r²SCAN+rVV10": [5.1, 6.4, 7.3], "optB88-vdW": [5.1, 6.4, 7.3], "RPBE": [4.0, 5.5, 6.5], "range": [1.7, 1.4, 1.2], "range_without_RPBE": [0.6, 0.5, 0.4]}}, "backward": {"rev-vdW-DF2_zero_point_change_to_the_top_eV": -0.02, "rev-vdW-DF2_prefactor_over_the_top_at_300_°C_per_s": "5.7e+12", "log10_rate_constant_per_s": {"rev-vdW-DF2": [-10.0, -6.0, -3.2], "r²SCAN+rVV10": [-11.7, -7.4, -4.4], "optB88-vdW": [-9.7, -5.7, -3.0], "RPBE": [-10.0, -6.0, -3.2], "range": [2.0, 1.7, 1.4], "range_without_RPBE": [2.0, 1.7, 1.4]}}, "from_the_gas": {"about": "Of an ideal gas that is trapped at every collision, and then either leaves or takes this step, on 15 sites a nm².", "collisions_per_site_and_s_at_10_Pa": [6000.0, 5500.0, 5100.0], "log10_chance_per_collision": {"rev-vdW-DF2": [-3.2, -3.7, -3.9], "r²SCAN+rVV10": [-2.8, -3.3, -3.6], "optB88-vdW": [-3.0, -3.5, -3.8], "RPBE": [-19.2, -16.9, -15.2], "range": [16.4, 13.6, 11.6], "range_without_RPBE": [0.4, 0.4, 0.3]}}}, "in_rev-vdW-DF2": {"apart": {"SiCl3N(CH3)2*": "N to 1 Si", "SiCl2N(CH3)2*": "N to 1 Si; Si to 1 Si and 1 W", "Cl*": "Cl to 1 Si"}, "along_the_path": {"before": {"eV_against_the_top_on_the_structures_mesh": -0.56, "parting_Si10–Cl13_Å": 2.03, "bonded": "no bond to the slab"}, "top": {"eV_against_the_top_on_the_structures_mesh": 0.0, "parting_Si10–Cl13_Å": 2.15, "bonded": "N to 1 Si"}, "after": {"eV_against_the_top_on_the_structures_mesh": -1.75, "parting_Si10–Cl13_Å": 3.4, "bonded": "N to 1 Si; Si to 1 Si and 1 W; Cl to 1 Si"}}, "at_the_top": {"bonds_to_the_slab_Å": {"N5–Si(s)": [1.98]}, "own_bonds_Å": {"C1–N5": 1.5, "N5–C6": 1.5, "N5–Si10": 1.89, "Si10–Cl11": 2.06, "Si10–Cl12": 2.12, "Si10–Cl13": 2.15}, "bader_charge_e": -0.4, "bader_charges_e": {"C1": 0.26, "N5": -1.5, "C6": 0.24, "Si10": 2.5, "Cl11": -0.75, "Cl12": -0.72, "Cl13": -0.68}, "work_function_eV": {"clean": 4.63, "with_it": 4.28}, "largest_move_of_a_slab_atom_Å": 0.16, "wavenumbers_cm-1": "106i 40 50 64 73 102 115 143 188 211 222 241 253 266 284 319 387 416 497 535 561 827 969 1065 1080 1141 1191 1375 1400 1411 1427 1433 1449 2933 2939 3009 3021 3024 3051", "structure_Å": "C1 0.00 0.00 2.68; H2 0.17 -0.13 3.76; H3 -0.30 -0.95 2.22; H4 -0.79 0.74 2.50; N5 1.26 0.45 2.01; C6 2.38 -0.48 2.39; H7 2.09 -1.51 2.12; H8 2.56 -0.42 3.47; H9 3.29 -0.21 1.84; Si10 1.81 2.20 2.46; Cl11 0.21 3.50 2.31; Cl12 1.80 1.88 4.56; Cl13 3.72 3.18 2.56; Si(s) 1.12 0.52 0.03"}}, "notes": ["SiCl3N(CH3)2* is taken as it lands from the gas, with no full bond from its Si to the slab. A form with one may be much lower, and may be the one in which it lands on another face.", "In RPBE the reactant lies above the free molecule at this structure, so that method's rates here mean little."], "run_times": ["a search for a fragment's poses with the learned potential PET-MAD (97 atoms): 887 s on 16 vCPUs (AMD EPYC).", "a search for a step's saddles with the learned potential PET-MAD (97 atoms): 1,245 s on 16 vCPUs (AMD EPYC).", "rev-vdW-DF2 search for a saddle and its ends in our DFT code, with the learned potential PET-MAD choosing the steps, 2 runs (97 atoms): 419 to 771 s each on 16 vCPUs (AMD EPYC).", "rev-vdW-DF2 relaxation of a slab in our DFT code (84 atoms): 26 s on 16 vCPUs (AMD EPYC).", "rev-vdW-DF2 single point on a slab in our DFT code, with a search for lower electronic states, 3 runs (84 to 97 atoms): 15 to 298 s each on 16 vCPUs (AMD EPYC).", "r²SCAN+rVV10 single point on a slab in our DFT code, with a search for lower electronic states, 2 runs (84 to 97 atoms): 90 to 340 s each on 16 vCPUs (AMD EPYC, Intel Xeon).", "optB88-vdW single point on a slab in our DFT code, with a search for lower electronic states, 2 runs (84 to 97 atoms): 30 to 41 s each on 16 vCPUs (AMD EPYC).", "RPBE single point on a slab in our DFT code, with a search for lower electronic states, 2 runs (84 to 97 atoms): 35 to 39 s each on 16 vCPUs (AMD EPYC, Intel Xeon).", "searches for saddles and their ends with a learned potential, and not DFT (97 atoms): 14 s on one shared H100.", "rev-vdW-DF2 force constants of an adsorbate by finite differences in our DFT code, 3 runs (97 atoms): 489 to 679 s each on 16 vCPUs (AMD EPYC, Intel Xeon)."]}